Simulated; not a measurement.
{"formula": "NbRu2Pd", "space_group": "P4/mmm", "property": "plasma frequency and Fermi velocity", "method": {"name": "r²SCAN", "program": "The DFT code and BoltzTraP2 26.3.1", "known_error": "In our tests on 28 metals, its plasma frequencies missed the measured ones by 13% in the median and were mostly too high, most of all in the magnets Fe and FeSn, at 1.7 and 2.6 times the measured."}, "notes": ["BoltzTraP2 interpolated the bands from 320 irreducible k-points. The sums over the Fermi surface are at 300 K, without spin–orbit coupling. The plasma frequency is Drude's, unscreened. All electrons are taken to have one mean free path λ, which isn't calculated. Correlations that make electrons heavier are left out."], "structure": {"cell": {"a": 3.919, "c": 3.82}, "sites": [["Nb", "1a", 0, 0, 0], ["Ru", "2e", 0, 0.5, 0.5], ["Pd", "1c", 0.5, 0.5, 0]], "relaxed_in": "r²SCAN", "starting_structure": "a calculated one from the Alexandria database"}, "values": {"plasma_frequency_eV": 6.23, "rms_fermi_velocity_1e5_m_per_s": 5.62, "resistivity_times_mean_free_path_1e-16_ohm_m2": 7.83, "lowest_plasma_frequency_eV": 5.82, "highest_plasma_frequency_eV": 6.43, "resistivity_times_mean_free_path_along_best_axis_1e-16_ohm_m2": 7.33, "resistivity_times_mean_free_path_along_worst_axis_1e-16_ohm_m2": 9.07}, "ground_state": {"method": "r²SCAN", "program": "dft", "energy_above_hull_meV_per_atom": 46, "magnetic_order": "none"}, "notes_on_the_results": {"notes": ["The plasma frequency is 6.43 eV in the ab plane and 5.82 along c, with a root mean square of 6.23. On their own k-mesh, these sums have 0.69 states per eV and atom at the Fermi level.", "The resistivity times λ is 7.33 × 10⁻¹⁶ Ω m² in the ab plane and 9.07 along c, with a harmonic mean of 7.83."]}, "run_times": {"this_property": ["r²SCAN single point with band energies, 3 runs (4 atoms, 686 k-points): from 10 s (bands at 128 k-points) to 14 s (bands at 320 k-points) on 4 vCPUs (AMD EPYC), summing to 36 s.", "BoltzTraP2, band interpolation and Boltzmann transport, 2 runs (4 atoms): 10 s (5 bands, 128 irreducible k-points) and 13 s (6 bands, 320 irreducible k-points) on 4 vCPUs (Intel Xeon).", "Together these used 3.9 vCPU-minutes."]}}